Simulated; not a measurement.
{"material": "amorphous Sc₀.₈Al₀.₂O₁.₂₉N₀.₁₄ on GaN", "family": "amorphous insulators on GaN and silicon carbide", "design": {"channel": "GaN", "host": "Sc", "guest": "Al", "share": 0.2, "nitrogen": 0.1}, "what": "one cell of amorphous Sc₀.₈Al₀.₂O₁.₂₉N₀.₁₄", "formula": "Al9Sc36N7O57", "method": "Quenched from the melt with the learned potential PET-MAD, which also gave the vibrations, and relaxed with its cell in r²SCAN (our DFT code). The gap with vibrations is from one snapshot, so its difference from the gap at rest is noisy. A gap is at Γ. It passes over one filled level for every 20 anions, and up to as many empty ones that are spread over fewer than ten atoms. The optical permittivity is from r²SCAN in VASP.", "check_against_measurements": {"summary": "Barriers for holes were compared with 18 photoemission values from three groups, mostly of simple oxides on GaN. A change of insulator within one group's values was 0.63 eV off, against 1.03 eV for predicting no change, but among the metal oxides alone it was hardly better than predicting no change. Barriers for electrons failed the same check (1.6 eV off, no better than no change), and oxynitrides, the interface's own dipole and the other properties are unchecked.", "properties": {"barrier for holes": {"bar": "missed, with an error in a change of 0.63 eV, where 0.5 was allowed and predicting no change gives 1.03", "least_change_taken_as_resolved": "0.65 eV"}}, "failed": {"barrier for electrons": "an error in a change of 1.63 eV, against a bar of 0.50 and 1.60 for predicting no change"}}, "known_limit": "Against 12 measured cases on GaN and SiC, ten of this method's conduction edges were within about 0.8 eV, as often high as low. MgO's was about 3 eV too low, and that of an oxide of Al and Ti 1.5 eV too high. So a change in the barrier for electrons between insulators was no better than predicting none.", "caveats": ["By our own rule, a cell is partly crystallised if its cations' strongest Bragg peak is over half a perfect crystal's. Glassy ones have 0.15 to 0.4 of it, and some lie between.", "The hybrid's gaps of these glasses can miss those of real films by about 2 eV either way. Silica's is 9.9 eV against a measured 8.9 (Afanas'ev and Stesmans, 2000), and MgO's barriers on GaN are 2.3 eV for holes and 0.1 for electrons, against a measured 1.2 and 2.8 (Supardan and colleagues, 2019)."], "quench_ps": 13.8, "partly_crystallised": false, "gap_ev": {"r2scan": 3.557, "hse06": 4.585, "dielectric_dependent_pbe0": 5.237, "dielectric_dependent_pbe0_with_vibrations": 5.085}, "cations": {"Al": {"anions_around": 4.222, "median_bond_angstrom": 1.801}, "Sc": {"anions_around": 5.778, "median_bond_angstrom": 2.128}}, "largest_force_left_ev_angstrom": 0.061, "structure_from_learned_potential": {"lattice_angstrom": [[11.096, 0.0, 0.0], [0.0, 11.096, 0.0], [0.0, 0.0, 11.096]], "sites_fractional": [["Sc", 0.3406, 0.0523, 0.6333], ["Al", 0.7616, 0.7285, 0.9542], ["Sc", 0.6223, 0.0479, 0.5686], ["O", 0.9768, 0.6614, 0.3139], ["Sc", 0.4065, 0.991, 0.345], ["O", 0.7684, 0.063, 0.0996], ["Al", 0.7532, 0.6664, 0.62], ["O", 0.2342, 0.9086, 0.6873], ["O", 0.0537, 0.9852, 0.8857], ["N", 0.7834, 0.4754, 0.355], ["O", 0.7825, 0.1936, 0.3162], ["Sc", 0.7334, 0.1616, 0.7831], ["O", 0.289, 0.0511, 0.1985], ["O", 0.2174, 0.491, 0.3994], ["O", 0.1726, 0.8489, 0.3483], ["O", 0.8752, 0.3658, 0.1203], ["Sc", 0.8967, 0.0448, 0.5553], ["O", 0.0747, 0.6602, 0.0781], ["Al", 0.0437, 0.6062, 0.6394], ["Sc", 0.4325, 0.173, 0.8582], ["Al", 0.6826, 0.8365, 0.3922], ["Sc", 0.7361, 0.484, 0.1826], ["N", 0.7746, 0.6987, 0.7905], ["O", 0.7688, 0.1851, 0.6038], ["O", 0.1528, 0.215, 0.3305], ["O", 0.7889, 0.6316, 0.0792], ["O", 0.977, 0.9144, 0.1864], ["Sc", 0.1166, 0.0202, 0.2735], ["Sc", 0.9364, 0.014, 0.0294], ["O", 0.1375, 0.6955, 0.5407], ["O", 0.9954, 0.0193, 0.4083], ["Sc", 0.4171, 0.7898, 0.9754], ["O", 0.4611, 0.7232, 0.8067], ["O", 0.3556, 0.4132, 0.1456], ["Sc", 0.4514, 0.2822, 0.5181], ["O", 0.9759, 0.9078, 0.6337], ["Sc", 0.5895, 0.2169, 0.2905], ["O", 0.4589, 0.8556, 0.1437], ["Sc", 0.156, 0.6703, 0.3548], ["O", 0.5776, 0.4942, 0.8882], ["Sc", 0.8007, 0.3086, 0.4549], ["Sc", 0.1321, 0.8932, 0.5222], ["O", 0.882, 0.8336, 0.9783], ["O", 0.2714, 0.0199, 0.4728], ["O", 0.6168, 0.325, 0.4434], ["N", 0.751, 0.9709, 0.4565], ["Sc", 0.6371, 0.9339, 0.1096], ["Sc", 0.2885, 0.5234, 0.5629], ["O", 0.3948, 0.2067, 0.0506], ["O", 0.9037, 0.6133, 0.5686], ["O", 0.7394, 0.6938, 0.443], ["O", 0.0368, 0.1698, 0.6178], ["Sc", 0.4644, 0.7184, 0.2535], ["Sc", 0.2352, 0.959, 0.8712], ["O", 0.703, 0.9923, 0.7388], ["O", 0.5507, 0.5593, 0.2773], ["O", 0.2878, 0.3158, 0.5964], ["O", 0.8352, 0.388, 0.8896], ["O", 0.5072, 0.1096, 0.4386], ["N", 0.059, 0.695, 0.7756], ["O", 0.4813, 0.9307, 0.6346], ["Sc", 0.2238, 0.3865, 0.786], ["Sc", 0.6236, 0.5138, 0.4486], ["O", 0.0895, 0.2954, 0.8735], ["O", 0.6285, 0.8165, 0.9661], ["Sc", 0.4837, 0.3765, 0.019], ["Sc", 0.9992, 0.2914, 0.2454], ["Sc", 0.2694, 0.7336, 0.7286], ["N", 0.4152, 0.988, 0.935], ["O", 0.3625, 0.6983, 0.5654], ["O", 0.6295, 0.3349, 0.1377], ["O", 0.4918, 0.1702, 0.674], ["O", 0.5317, 0.0636, 0.1984], ["O", 0.7337, 0.8543, 0.2378], ["Al", 0.8693, 0.6017, 0.4109], ["Sc", 0.2381, 0.5368, 0.0902], ["Sc", 0.9415, 0.8299, 0.7919], ["Sc", 0.9339, 0.7428, 0.1508], ["O", 0.4472, 0.4709, 0.4914], ["O", 0.319, 0.5463, 0.7468], ["O", 0.6179, 0.2219, 0.9101], ["Sc", 0.3824, 0.4697, 0.3168], ["N", 0.512, 0.8332, 0.3913], ["O", 0.1525, 0.5116, 0.9249], ["O", 0.4051, 0.2848, 0.3264], ["O", 0.1226, 0.378, 0.1356], ["O", 0.6189, 0.7534, 0.6158], ["Sc", 0.7305, 0.5004, 0.8035], ["Al", 0.4085, 0.0503, 0.089], ["Al", 0.4402, 0.5662, 0.8499], ["Sc", 0.1224, 0.293, 0.5059], ["O", 0.1146, 0.4629, 0.6397], ["O", 0.2556, 0.1294, 0.7855], ["O", 0.8744, 0.1436, 0.8927], ["O", 0.0106, 0.1326, 0.1538], ["N", 0.2451, 0.7814, 0.9163], ["O", 0.9736, 0.3402, 0.4229], ["Sc", 0.7633, 0.2461, 0.0289], ["Al", 0.1211, 0.6734, 0.9243], ["O", 0.397, 0.5914, 0.0031], ["O", 0.6957, 0.5127, 0.6237], ["Al", 0.4816, 0.7944, 0.5478], ["Sc", 0.8408, 0.0164, 0.2908], ["Sc", 0.0517, 0.1467, 0.7932], ["Sc", 0.6042, 0.841, 0.7745], ["Sc", 0.0038, 0.405, 0.9816], ["Sc", 0.2715, 0.2538, 0.1935], ["O", 0.383, 0.3538, 0.8685], ["O", 0.3036, 0.6374, 0.2411]]}, "structure_after_r2scan": {"lattice_angstrom": [[11.062, -0.059, 0.077], [-0.059, 11.08, 0.009], [0.077, 0.009, 11.116]], "sites_fractional": [["Sc", 0.3414, 0.0513, 0.6317], ["Al", 0.7589, 0.7298, 0.9557], ["Sc", 0.6222, 0.0472, 0.5674], ["O", 0.9803, 0.6627, 0.3138], ["Sc", 0.4065, 0.989, 0.3446], ["O", 0.7692, 0.0652, 0.1004], ["Al", 0.7537, 0.6661, 0.6194], ["O", 0.2332, 0.9082, 0.6861], ["O", 0.05, 0.986, 0.8839], ["N", 0.7856, 0.4749, 0.3546], ["O", 0.7862, 0.1938, 0.3186], ["Sc", 0.7274, 0.1619, 0.7814], ["O", 0.29, 0.051, 0.2014], ["O", 0.2201, 0.4892, 0.4017], ["O", 0.1758, 0.8493, 0.3488], ["O", 0.8767, 0.3642, 0.1211], ["Sc", 0.8966, 0.0451, 0.5551], ["O", 0.0713, 0.6553, 0.0764], ["Al", 0.0434, 0.6049, 0.6399], ["Sc", 0.4278, 0.1724, 0.8569], ["Al", 0.684, 0.8341, 0.3907], ["Sc", 0.7357, 0.4833, 0.1844], ["N", 0.7714, 0.7002, 0.791], ["O", 0.7669, 0.1837, 0.6028], ["O", 0.1526, 0.2153, 0.3302], ["O", 0.7863, 0.631, 0.0783], ["O", 0.9788, 0.9126, 0.1847], ["Sc", 0.117, 0.018, 0.2727], ["Sc", 0.9357, 0.0142, 0.0299], ["O", 0.1379, 0.6975, 0.5428], ["O", 0.9962, 0.017, 0.4089], ["Sc", 0.4127, 0.7943, 0.9746], ["O", 0.4583, 0.7265, 0.8064], ["O", 0.3597, 0.4132, 0.1439], ["Sc", 0.4527, 0.2814, 0.5172], ["O", 0.9756, 0.9108, 0.6367], ["Sc", 0.5935, 0.2165, 0.2909], ["O", 0.456, 0.8603, 0.143], ["Sc", 0.1589, 0.67, 0.3579], ["O", 0.5747, 0.4973, 0.8915], ["Sc", 0.8019, 0.3093, 0.4574], ["Sc", 0.1313, 0.894, 0.5224], ["O", 0.8801, 0.8341, 0.9796], ["O", 0.2709, 0.0208, 0.4732], ["O", 0.6187, 0.3254, 0.4429], ["N", 0.7511, 0.9702, 0.4548], ["Sc", 0.6389, 0.9355, 0.1108], ["Sc", 0.2922, 0.5213, 0.5648], ["O", 0.3947, 0.2037, 0.0514], ["O", 0.9044, 0.6143, 0.5683], ["O", 0.7416, 0.6925, 0.4422], ["O", 0.0345, 0.1725, 0.616], ["Sc", 0.4675, 0.7177, 0.2486], ["Sc", 0.231, 0.9603, 0.8689], ["O", 0.7001, 0.9925, 0.7377], ["O", 0.555, 0.5595, 0.276], ["O", 0.289, 0.3159, 0.5967], ["O", 0.8324, 0.3905, 0.8936], ["O", 0.5068, 0.1086, 0.4385], ["N", 0.0565, 0.6917, 0.7772], ["O", 0.4809, 0.9291, 0.6326], ["Sc", 0.2243, 0.3849, 0.7863], ["Sc", 0.6255, 0.5155, 0.4494], ["O", 0.085, 0.2962, 0.8727], ["O", 0.6272, 0.8192, 0.9668], ["Sc", 0.4884, 0.3679, 0.0172], ["Sc", 0.9986, 0.2913, 0.2461], ["Sc", 0.2682, 0.7335, 0.727], ["N", 0.4089, 0.9898, 0.9343], ["O", 0.3639, 0.6958, 0.5648], ["O", 0.6308, 0.3323, 0.139], ["O", 0.4934, 0.1694, 0.6741], ["O", 0.5326, 0.0651, 0.1974], ["O", 0.7346, 0.8532, 0.2364], ["Al", 0.8721, 0.6017, 0.4106], ["Sc", 0.2391, 0.5348, 0.0915], ["Sc", 0.9435, 0.8302, 0.7942], ["Sc", 0.9328, 0.7416, 0.1509], ["O", 0.4495, 0.4699, 0.4898], ["O", 0.3213, 0.5452, 0.7486], ["O", 0.6139, 0.2267, 0.9108], ["Sc", 0.3857, 0.4689, 0.316], ["N", 0.5128, 0.8308, 0.3889], ["O", 0.1556, 0.5104, 0.9255], ["O", 0.4077, 0.2846, 0.3264], ["O", 0.1242, 0.3768, 0.1345], ["O", 0.6201, 0.7524, 0.614], ["Sc", 0.7286, 0.5018, 0.8054], ["Al", 0.4083, 0.0473, 0.09], ["Al", 0.4383, 0.5697, 0.8541], ["Sc", 0.1238, 0.2953, 0.5035], ["O", 0.1156, 0.4631, 0.6399], ["O", 0.2531, 0.1309, 0.783], ["O", 0.8696, 0.1438, 0.8897], ["O", 0.0085, 0.1304, 0.1574], ["N", 0.2405, 0.7834, 0.9127], ["O", 0.9752, 0.3432, 0.423], ["Sc", 0.7649, 0.2489, 0.0254], ["Al", 0.1201, 0.6701, 0.924], ["O", 0.3929, 0.6022, 0.0054], ["O", 0.6955, 0.5118, 0.6258], ["Al", 0.483, 0.7932, 0.5469], ["Sc", 0.8432, 0.0175, 0.29], ["Sc", 0.0473, 0.148, 0.7909], ["Sc", 0.6068, 0.8379, 0.7738], ["Sc", 0.0052, 0.4075, 0.984], ["Sc", 0.2748, 0.2532, 0.1945], ["O", 0.3802, 0.3522, 0.8715], ["O", 0.3058, 0.6366, 0.2428]]}, "run_times": ["r²SCAN and HSE06 on the channel's crystal in our DFT code (4 atoms): 11 s on 16 vCPUs (Intel Xeon).", "melt, quench and vibrations of the glass with PET-MAD, 6 runs (109 atoms): 1,763 to 2,890 s each on 4 vCPUs (AMD EPYC).", "r²SCAN relaxation of the glass in our DFT code, 6 runs (109 atoms): 125 to 266 s each on 16 vCPUs (AMD EPYC, Intel Xeon).", "levels of the glass in our DFT code, once with HSE06 and twice with dielectric-dependent PBE0, 6 runs (109 atoms): 244 to 456 s each on 16 vCPUs (AMD EPYC, Intel Xeon).", "melt and quench of the insulator on the channel with PET-MAD, 10 runs (298 atoms): 784 to 1,813 s each on 16 vCPUs (AMD EPYC, Intel Xeon).", "r²SCAN relaxation of the stack in our DFT code, 10 runs (388 atoms): 378 to 785 s each on 16 vCPUs (AMD EPYC, Intel Xeon)."]}